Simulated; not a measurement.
{"formula": "C12H8Br2CoN4", "space_group": "P-1", "property": "band gap and magnetic moments under pressure", "method": {"name": "r²SCAN+rVV10, from cells of slightly less and more volume with the shape and atoms relaxed, at 0 K", "program": "dft", "known_error": "In our tests of r²SCAN on nine mostly stiff crystals without moments, the gap's dE/d ln V was on average 1.0 eV from the measured one and its dE/dP 7 meV per GPa, though a soft crystal's error per GPa can be many times that, and those tests say nothing of a magnet's slopes."}, "notes": ["Its molecules, chains or layers are only weakly bound to one another, so the modulus, and any slope per GPa, is rough.", "The remaining notes are on the crystal's structure and ground state.", "Without a U, the gap in r²SCAN+rVV10 of a compound with moments on an open d shell can be several times too narrow.", "r²SCAN+rVV10 can choose the wrong magnetic order, or give one to a crystal that really has none."], "caution": "The crystal's structure or ground state is in some doubt; see the notes after the results.", "values": {"gap_slope_with_pressure_meV_per_GPa": null, "gap_slope_with_log_volume_eV": null, "least_direct_gap_slope_with_log_volume_eV": 2.09, "log_moment_slope_with_log_volume": 0.04, "hydrostatic_bulk_modulus_GPa": 10.4}, "structure": {"cell": {"a": 3.684, "b": 13.414, "c": 13.437, "alpha": 86.71, "beta": 87.1, "gamma": 83.95}, "sites": [["Co", "1a", 0, 0, 0], ["Co", "1g", 0, 0.5, 0.5], ["C", "2i", -0.0074, 0.1556, 0.8259], ["C", "2i", 0.051, 0.193, 0.7288], ["C", "2i", 0.0725, 0.4982, 0.2772], ["C", "2i", 0.1332, 0.3368, 0.345], ["C", "2i", 0.1701, 0.4659, 0.1818], ["C", "2i", 0.0846, 0.9929, 0.7779], ["C", "2i", 0.1346, 0.1278, 0.6529], ["C", "2i", 0.1893, 0.5404, 0.1025], ["C", "2i", 0.1493, 0.025, 0.6785], ["C", "2i", 0.229, 0.2987, 0.2524], ["C", "2i", 0.2529, 0.3632, 0.1686], ["C", "2i", 0.2376, 0.9507, 0.6074], ["N", "2i", 0.0596, 0.4356, 0.3576], ["N", "2i", 0.0126, 0.0567, 0.8503], ["N", "2i", 0.2051, 0.6044, 0.0414], ["N", "2i", 0.3138, 0.8873, 0.5529], ["H", "2i", 0.0337, 0.2729, 0.7121], ["H", "2i", -0.0696, 0.2051, 0.8868], ["H", "2i", 0.0058, 0.577, 0.2894], ["H", "2i", 0.1165, 0.2879, 0.4117], ["H", "2i", 0.1888, 0.1546, 0.5767], ["H", "2i", 0.0966, 0.9137, 0.8], ["H", "2i", 0.2892, 0.2184, 0.246], ["H", "2i", 0.3326, 0.336, 0.0956], ["Br", "2i", 0.4405, 0.129, 0.0383], ["Br", "2i", 0.4625, 0.6269, 0.4434]], "relaxed_in": "r²SCAN+rVV10", "starting_structure": "a measured one from the Crystallography Open Database"}, "ground_state": {"method": "r²SCAN+rVV10", "program": "dft", "energy_above_hull_meV_per_atom": 285, "band_gap_eV": 1.56, "magnetic_order": "ferrimagnetic", "kind_of_order_is_decided_in_this_method": false}, "notes_on_the_results": {"notes": ["With 2% less and more volume (steps of 0.02 in ln V), and the shape and atoms relaxed, in the same magnetic order, the pressure changes by +0.22 and −0.19 GPa, which is a bulk modulus of 10.4 GPa. Each 1% of volume changes a by 0.35%, b by 0.41% and c by 0.39%, and the angles too.", "The r²SCAN+rVV10 gap changes by −43 meV when squeezed and by +34 meV when stretched. Those make no single slope, as the bottom of the conduction bands moves to another k-point when stretched. The squeezed side alone gives a dE/d ln V of 2.15 eV and the stretched side 1.69, and neither counts as a result.", "The least direct gap changes by −43 meV when squeezed and by +41 meV when stretched, so its dE/d ln V is 2.09 eV and its dE/dP is −201.4 meV per GPa.", "The integral of the spin density's size, which is 0.12 μB per atom, changes by −0.12% when squeezed and by +0.06% when stretched, so d ln m/d ln V is 0.04.", "The remaining notes are on the crystal's structure and ground state.", "The crystal's relaxation moved far from the starting structure.", "Its volume ends 6% smaller than in the measured structure from which it began. The calculation leaves out thermal and zero-point expansion.", "An atom of Co has a shortest bond of 2.11 Å, against 1.91 in the starting structure. So it may have ended in a higher spin state than the real crystal's, and then the structure, moments and gap aren't the real one's.", "The magnetic order is undecided, since the lowest states are too close to rank with confidence. Its opposed Co moments are equal, as in an antiferromagnet, and it counts as ferrimagnetic only because no symmetry relates their sites."]}, "run_times": {"this_property": ["r²SCAN+rVV10 relaxation in a fixed cell, 11 runs (54 atoms, 64 k-points, spin-polarised): from 82 s (1 step) to 5.7 min (9 steps) on 16 vCPUs (AMD EPYC), summing to 41 min.", "r²SCAN+rVV10 single point with band energies, 3 runs (54 atoms, 64 k-points, bands at 32 k-points, spin-polarised): 64 to 88 s each on 16 vCPUs (AMD EPYC), summing to 3.8 min.", "Together these used 12 vCPU-hours."]}}